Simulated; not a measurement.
{"formula": "TlCuPS3", "space_group": "P2_1/c", "property": "Seebeck coefficient against doping and temperature", "of": {"carriers": "electrons"}, "method": {"name": "Boltzmann equation at a constant relaxation time, on r²SCAN's bands with spin–orbit coupling", "program": "The DFT code and BoltzTraP2 26.3.1", "known_error": "In our only tests with gaps over 1 eV in r²SCAN, on three oxides and TiCoSb, whose gaps reach 2.2 eV, it fell short of all 14 measured coefficients, typically by a third. Our checks add no k-points between the lines that a note describes, so a value can occasionally be off by several times what they show, above all where many bands cross near an edge, as in a supercell."}, "notes": ["Each mass is that of one parabolic band with as many electrons and the same conductivity or Seebeck coefficient.", "The values without an axis are for grains of all orientations side by side. In so low a symmetry the axes are the conductivity's principal ones, which are found anew at each doping and temperature.", "While one sign of carrier conducts, the coefficient depends on how the relaxation time changes with energy, and not on its length. The second set of values has scattering in proportion to the density of states, which in doped crystals missed measurements by more, nearly always falling short, and sometimes had the wrong sign.", "Doping only moves the Fermi level in the static crystal's bands, which is crude at 10²¹ per cm³. Phonon drag and polarons are left out, and whether the crystal can be so doped or so heated isn't calculated.", "The remaining notes are on the crystal's structure and ground state.", "r²SCAN puts Cu's and Ag's filled d levels too high, so such a compound's gap is typically 0.6 to 1.1 eV too narrow, and can close.", "With spin–orbit coupling a gap in r²SCAN is usually too narrow, so it needn't be nearer the real one than the gap without."], "values": {"net_doping_per_cm3": [1e+18, 1e+19, 1e+20, 1e+21], "seebeck_coefficient_microvolt_per_K": {"300 K": [-426, -235, -94, -46], "600 K": [-549, -354, -186, -75], "900 K": [-630, -433, -248, -98]}, "seebeck_coefficient_with_scattering_by_density_of_states_microvolt_per_K": {"300 K": [-370, -179, -29, -22], "600 K": [-460, -264, -86, -17], "900 K": [-526, -329, -142, -25]}, "seebeck_coefficient_by_axis_microvolt_per_K": {"best conducting": {"300 K": [-430, -240, -101, -49], "600 K": [-560, -366, -197, -76], "900 K": [-640, -443, -256, -95]}, "second": {"300 K": [-427, -236, -94, -36], "600 K": [-546, -351, -180, -67], "900 K": [-625, -428, -242, -98]}, "third": {"300 K": [-418, -227, -80, -50], "600 K": [-529, -334, -164, -81], "900 K": [-614, -417, -235, -109]}}, "conductivity_over_relaxation_time_1e18_per_ohm_m_s": {"300 K": [0.046, 0.45, 3.8, 21], "600 K": [0.036, 0.36, 3.2, 20], "900 K": [0.028, 0.28, 2.6, 18]}, "conductivity_over_relaxation_time_by_axis_1e18_per_ohm_m_s": {"best conducting": {"300 K": [0.063, 0.62, 5.6, 38], "600 K": [0.054, 0.53, 4.9, 34], "900 K": [0.044, 0.43, 4.1, 30]}, "second": {"300 K": [0.037, 0.36, 3.1, 16], "600 K": [0.03, 0.29, 2.6, 15], "900 K": [0.022, 0.22, 2.0, 13]}, "third": {"300 K": [0.037, 0.36, 2.7, 11], "600 K": [0.026, 0.26, 2.1, 11], "900 K": [0.018, 0.18, 1.6, 10]}}, "fermi_level_above_the_conduction_band_bottom_eV": {"300 K": [-0.06, 0.0, 0.11, 0.3], "600 K": [-0.19, -0.07, 0.07, 0.28], "900 K": [-0.36, -0.18, 0.01, 0.26]}, "conductivity_mass_in_electron_masses": {"300 K": [0.62, 0.63, 0.74, 1.3], "600 K": [0.77, 0.78, 0.89, 1.4], "900 K": [1.0, 1.0, 1.1, 1.6]}, "seebeck_mass_in_electron_masses": {"300 K": [0.59, 0.6, 0.72, 1.6], "600 K": [0.77, 0.78, 0.91, 1.3], "900 K": [0.96, 0.97, 1.0, 1.2]}, "highest_power_factor_over_relaxation_time_1e10_W_per_m_K2_s": {"300 K": 5.4, "600 K": 14, "900 K": 21}, "doping_at_that_power_factor_per_cm3": {"300 K": 6e+20, "600 K": 4e+20, "900 K": 4e+20}, "seebeck_coefficient_at_that_power_factor_microvolt_per_K": {"300 K": -60, "600 K": -114, "900 K": -151}, "with_a_coefficient_of_at_least_100_microvolt_per_K": {"highest_power_factor_over_relaxation_time_1e10_W_per_m_K2_s": {"300 K": 3.3}, "doping_at_that_power_factor_per_cm3": {"300 K": 8e+19}, "seebeck_coefficient_at_that_power_factor_microvolt_per_K": {"300 K": -101}}, "gap_of_these_bands_eV": 2.02}, "structure": {"cell": {"a": 7.498, "b": 8.754, "c": 11.095, "beta": 130.9}, "sites": [["Tl", "4e", 0.1913, 0.0235, 0.2592], ["Cu", "4e", 0.4163, 0.1663, 0.7392], ["P", "4e", 0.4253, 0.606, 0.4259], ["S", "4e", 0.1887, 0.5299, 0.199], ["S", "4e", 0.282, 0.7244, 0.5038], ["S", "4e", 0.29, 0.222, 0.018]], "relaxed_in": "r²SCAN", "starting_structure": "a calculated one from the Materials Project"}, "ground_state": {"method": "r²SCAN", "program": "dft", "energy_above_hull_meV_per_atom": 0, "magnetic_order": "none"}, "notes_on_the_results": {"notes": ["The bands have a gap of 2.02 eV, against a gap of 2.37 eV without spin–orbit coupling.", "Within 0.3 eV of their bottom, the conduction bands have minima at Γ (one valley), at the zone-boundary point k = (0.5, 0.5, −0.5) (one valley, 0.15 eV higher) and at the zone-boundary point k = (0.5, 0.5, −0.5) (one valley, 0.29 eV higher). Here k is in the reciprocal axes of the conventional cell. Valleys with a barrier of under 15 meV between them count as one. Where two bands cross, the interpolation can make the crossing look like a valley.", "The sums count the calculated bands' states within 1.2 eV of the band edges, with BoltzTraP2's limit on the Fermi function's argument (fd._FD_XMAX) set to 60. For the second set, our script finds the mean squared velocity at each energy in bins of 0.005 meV, on up to eight randomly shifted k-meshes.", "BoltzTraP2 interpolated the bands from 417 k-points that symmetry leaves distinct, and misses further points near the edges by about 1 meV. The crystal's lattice planes lie up to 8.8 Å apart, so each k-point near a band edge was put on a line of 12 across the zone, at right angles to those planes. As a check, the sums were repeated with lines of half as many, and with a Fourier series that is smoother from one line to the next, each time with other random shifts. That changes the given tables of Seebeck coefficients and conductivities by 2% or less, with a coefficient's size taken as at least 86 μV/K and at most 500.", "The highest power factor is sought among the dopings of 10¹⁷ to 10²¹ per cm³ that give the coefficient the carriers' own sign, and leave the Fermi level within 0.5 eV of the gap. At 300 K its coefficient is under 100 μV/K in size, so the carriers' own conduction of heat would leave a poor thermoelectric."]}, "run_times": {"this_property": ["r²SCAN+SOC single point with band energies, 3 runs (24 atoms, 3×3×3 k-mesh): from 33 s (bands at 40 k-points) to 77 s (bands at 112 k-points) on 16 vCPUs, summing to 2.8 min.", "r²SCAN+SOC single point with band energies, 2 runs (24 atoms, 3×3×3 k-mesh): 3.1 min (bands at 138 k-points) and 5.1 min (bands at 139 k-points) on 16 vCPUs (Intel Xeon).", "BoltzTraP2, band interpolation and Boltzmann transport, 3 runs (24 atoms, 26 bands): from 19 s (417 irreducible k-points) to 22 s (269 irreducible k-points) on 4 vCPUs (AMD EPYC), summing to 60 s.", "BoltzTraP2, band interpolation and search for valleys (24 atoms, 26 bands, 146 irreducible k-points): 4 s on 4 vCPUs (Intel Xeon).", "Together these used 3.0 vCPU-hours."]}}